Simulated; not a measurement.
{"formula": "CoAl2O4", "space_group": "Fd-3m", "property": "magnetic ordering temperature, exchange couplings and magnons", "method": {"name": "r²SCAN+U (U = 2.3 eV on Co) fit to collinear orders' energies, with a classical Monte Carlo", "program": "The DFT code and UppASD 6.0.2", "known_error": "On oxides and fluorides with a U it was mostly too low, and came within a quarter of the measured ordering temperature for 7 of 9 in our first test but only 1 of 11 in a second, where it gave 0.1 to 2 times the measured one, and it was far too high for a ferromagnetic iodide."}, "notes": ["These values belong to the calculated collinear order, which may well not be the real one, and another order would have others.", "The couplings are from the energies of collinear orders, with the relaxed crystal held. 9 runs were made, in cells of up to 28 atoms. The k-meshes have 32 to 64 points.", "The model leaves out anisotropy, which can hold a collinear order against a small gain.", "The Curie–Weiss temperature is much rougher than an ordering temperature, and can have the wrong sign where couplings compete.", "A coupling's neighbours are the number of such pairs that an atom of its first site has, on average.", "With the same couplings, quantum spins S would have mean-field and Curie–Weiss temperatures (S + 1)/S times as large as these classical ones.", "With a U the couplings and magnons may still be too strong. Classical spins order too low, which can hide that in the temperature.", "The remaining notes are on the crystal's structure and ground state.", "In our tests on oxides, the gap in r²SCAN with a U missed measured ones by 0.5 eV on average, and was about as often too wide as too narrow.", "r²SCAN+U can choose the wrong magnetic order, or give one to a crystal that really has none."], "caution": "Some of these results are doubtful; see the notes after them.", "values": {"neel_temperature_K": null, "mean_field_temperature_K": 24, "curie_weiss_temperature_K": -58, "model_keeps_the_order": false, "magnon_bandwidth_meV": null, "mean_spins_with_what_they_induce_μB": {"Co": 3.0}, "chief_couplings": [{"pair": "Co–Co", "distance_Å": 3.51, "neighbours": 4, "spins": "opposed", "J_meV": -2.63}, {"pair": "Co–Co", "distance_Å": 5.73, "neighbours": 12, "spins": "parallel", "J_meV": -0.36}, {"pair": "Co–Co", "distance_Å": 6.72, "neighbours": 12, "spins": "opposed", "J_meV": -0.01}]}, "measured": ["The measured magnetic order is antiferromagnetic, collinear, with the two Co sublattices antiparallel, at 3 K, by neutron diffraction, on a powder (Roy et al., arXiv:1308.5238, 2013).", "The measured Néel temperature is 9.8 K, with about 6% of the Co swapped with Al, by NMR and neutron diffraction, on a powder (Roy et al., arXiv:1308.5238, 2013).", "The measured Weiss temperature is −109 K, by SQUID magnetometry, on a powder (MacDougall et al., arXiv:1103.0049, 2011).", "A real order can be non-collinear, or repeat over a longer distance than any of the few arrangements that are calculated.", "A measured Weiss temperature is the intercept of a fit, and depends on the range that is fitted and on the crystal field as well as on the exchange.", "Measured: Curie-Weiss temperature -109 K (by SQUID magnetometry, on a powder).", "Measured: Curie-Weiss temperature -89 K (spinel, 4% inversion).", "Measured: Curie-Weiss temperature -104 K (spinel, 8% Co on B site, magnetic susceptibility)."], "structure": {"origin_choice": 2, "cell": {"a": 8.107}, "sites": [["Co", "8a", 0.125, 0.125, 0.125], ["Al", "16d", 0.5, 0.5, 0.5], ["O", "32e", 0.2647, 0.2647, 0.2647]], "relaxed_in": "r²SCAN+U (U = 2.3 eV on Co)", "starting_structure": "a calculated one from the Materials Project"}, "ground_state": {"method": "r²SCAN+U", "program": "dft", "energy_above_hull_meV_per_atom": 0, "magnetic_order": "antiferromagnetic"}, "notes_on_the_results": {"notes": ["They are fitted to E = −Σ J e·e over pairs of unit vectors, so a positive J favours parallel spins. There are 3 couplings, out to 6.7 Å, which take in those of longer bonds. The fit misses the energies by 0.01 meV per spin, where those energies span 11 meV per spin.", "All of one atom's couplings add up to: Co +6.20 meV. In such a sum each counts as positive where it favours this order. In the model, parallel spins lie 11 meV per spin above this order, with the structure held.", "Cooled in UppASD, the model ends in a spiral or canted state, 0.02 meV per spin below this order. That gain is 0.6% of the cooled state's energy. In that state the Co–Co pairs at 3.51 Å that are opposed in this order have a mean cosine of −0.92, and the Co–Co pairs at 5.73 Å that are parallel in this order have a mean cosine of +0.81.", "In a classical Monte Carlo (UppASD) the cooled state orders at 2.7 K, against 24 K in mean field. Since that state isn't the collinear order that was calculated, only the mean-field figure, which is nearly the same for both, is given as a value. In two directions or three the order has next to no stiffness against a slow twist, since its couplings are weak there, or cancel. The Monte Carlo's figure then rests on what little holds the order together, and on the shape of the sample that was simulated, so it isn't given as a value. Whether and where the real crystal orders would also depend on quantum fluctuations and on the anisotropy, which is left out."]}, "run_times": {"this_property": ["r²SCAN+U single point, 9 runs (spin-polarised): from 8 s (14 atoms, 4×4×4 k-mesh) to 57 s (28 atoms, 36 k-points) on 4 vCPUs, summing to 4.5 min.", "UppASD, classical Heisenberg Monte Carlo temperature scan with the model's ground state (2 spins and 28 couplings per cell, supercells of some thousands of spins): 36 s on 16 vCPUs (AMD EPYC).", "Together these used 28 vCPU-minutes."]}}